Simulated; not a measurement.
{"formula": "Ti3WCo2", "space_group": "P4/mmm", "property": "electric field gradients and quadrupole couplings", "method": {"name": "r²SCAN", "program": "dft", "known_error": "In our tests on 74 crystals, none a known magnet or with a U, 83 quadrupole couplings lay typically 10% from the measured ones, but small ones can be far off, and in four salts with nearly degenerate d orbitals Fe's Mössbauer splittings were mostly 1.6 to 3 times too large."}, "notes": ["The gradients are for atoms at rest. Vzz is the tensor's principal value of largest size. A coupling is the size of eQVzz/h, for the isotope's tabulated quadrupole moment Q (Stone, IAEA, INDC(NDS)-0833, 2021). A site's number counts its element's sites in the structure's order.", "Spin–orbit coupling is left out, which can move the gradients at and beside W. In our tests it moved some heavy elements' by next to nothing, and Bi's in Bi₂Se₃ by over half.", "We haven't compared a gradient at W with measurement, so the known error doesn't cover it.", "The gradients are those of the magnetic state, whose order, uneven filling of the orbitals or slight distortion can give a site a gradient or an asymmetry that the structure's symmetry forbids. Where it makes a site's atoms differ, the largest is given. An NQR line leaves out the hyperfine field of that order, which would split it.", "The remaining notes are on the crystal's structure and ground state.", "r²SCAN puts the magnetic metals Cr, Fe and Co too low in energy beside many of their compounds, so one that has been made can seem unstable, most of all where that element is among its competing phases.", "r²SCAN can give a metal moments that are too large, or that the real one lacks, and can choose the wrong order."], "caution": "Some of these results are doubtful; see the notes after them.", "structure": {"cell": {"a": 3.045, "c": 9.224}, "sites": [["Ti", "1a", 0, 0, 0], ["Ti", "2g", 0, 0, 0.3232], ["W", "1d", 0.5, 0.5, 0.5], ["Co", "2h", 0.5, 0.5, 0.1573]], "relaxed_in": "r²SCAN", "starting_structure": "a calculated one from the Alexandria database"}, "values": {"sites": {"Ti1": {"Vzz_1e21_V_per_m2": 0.8, "asymmetry": 0.0, "isotope": "49Ti", "quadrupole_coupling_size_MHz": 4.77, "highest_NQR_line_MHz": 1.02}, "Ti2": {"Vzz_1e21_V_per_m2": 0.67, "asymmetry": 0.0, "isotope": "49Ti", "quadrupole_coupling_size_MHz": 3.98, "highest_NQR_line_MHz": 0.852}, "W": {"Vzz_1e21_V_per_m2": 20.4, "asymmetry": 0.0}, "Co": {"Vzz_1e21_V_per_m2": -2.4, "asymmetry": 0.0, "Vzz_axis": "along c (towards a neighbouring Co)", "isotope": "59Co", "quadrupole_coupling_size_MHz": 24.4, "highest_NQR_line_MHz": 5.23}}}, "ground_state": {"method": "r²SCAN", "program": "dft", "energy_above_hull_meV_per_atom": 63, "magnetic_order": "ferromagnetic", "kind_of_order_is_decided_in_this_method": false}, "notes_on_the_results": {"notes": ["By Löwdin's projections, Co's d orbitals hold 7.81 electrons, and dxy + dx²−y² − (dxz + dyz)/2 − dz² is −0.02, with z along the axis of Vzz. These counts move charge from anions to cations, so they compare only between sites with like neighbours, and to about 0.03 electron. A positive imbalance makes Vzz more positive, but uneven p orbitals, which aren't counted, often outweigh it.", "At Ti1, Ti2 and W, a coarser mesh of k-points may change the gradient by up to a quarter, or by 0.04 × 10²¹ V/m² where it is small.", "The remaining notes are on the crystal's structure and ground state.", "The magnetic order is undecided, since the lowest states are too close to rank with confidence."]}, "run_times": {"this_property": ["r²SCAN single point with electric field gradients, 2 runs (6 atoms, spin-polarised): 27 s (2,250 k-points) and 45 s (4,332 k-points) on 16 vCPUs (AMD EPYC).", "r²SCAN single point (6 atoms, 1,024 k-points, spin-polarised): 54 s on 4 vCPUs (AMD EPYC).", "Together these used 23 vCPU-minutes."]}}